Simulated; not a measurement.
{"formula": "Ti2Ir3Ga2", "space_group": "R-3m", "property": "electric field gradients and quadrupole couplings", "method": {"name": "r²SCAN", "program": "dft", "known_error": "These runs use's own PAW data, which differ from the ground state's."}, "notes": ["The gradients are for atoms at rest. Vzz is the tensor's principal value of largest size. A coupling is the size of eQVzz/h, for the isotope's tabulated quadrupole moment Q (Stone, IAEA, INDC(NDS)-0833, 2021). A site's number counts its element's sites in the structure's order.", "Spin–orbit coupling is left out, which can move the gradients at and beside Ir. In our tests it moved some heavy elements' by next to nothing, and Bi's in Bi₂Se₃ by over half."], "caution": "Some of these results are doubtful; see the notes after them.", "structure": {"cell": {"a": 4.325, "c": 20.324}, "sites": [["Ti", "6c", 0, 0, 0.3848], ["Ir", "3a", 0, 0, 0], ["Ir", "6c", 0, 0, 0.2544], ["Ga", "6c", 0, 0, 0.1295]], "relaxed_in": "r²SCAN", "starting_structure": "a calculated one from the Alexandria database"}, "values": {"sites": {"Ti": {"Vzz_1e21_V_per_m2": 6.26, "asymmetry": 0.0, "isotope": "49Ti", "quadrupole_coupling_size_MHz": 37.4, "highest_NQR_line_MHz": 8.01}, "Ir1": {"Vzz_1e21_V_per_m2": 3.92, "asymmetry": 0.0, "Vzz_axis": "along c (towards a neighbouring Ga)", "isotope": "191Ir", "quadrupole_coupling_size_MHz": 77.4, "highest_NQR_line_MHz": 38.7}, "Ir2": {"Vzz_1e21_V_per_m2": 8.01, "asymmetry": 0.0, "Vzz_axis": "along c (along its bonds to Ga and Ti)", "isotope": "191Ir", "quadrupole_coupling_size_MHz": 158, "highest_NQR_line_MHz": 79.1}, "Ga": {"Vzz_1e21_V_per_m2": -7.07, "asymmetry": 0.0, "isotope": "69Ga", "quadrupole_coupling_size_MHz": 29.2, "highest_NQR_line_MHz": 14.6}}}, "ground_state": {"method": "r²SCAN", "program": "dft", "energy_above_hull_meV_per_atom": 86, "magnetic_order": "none"}, "notes_on_the_results": {"notes": ["By Löwdin's projections in the DFT code, Ir1's d orbitals hold 8.02 electrons, and dxy + dx²−y² − (dxz + dyz)/2 − dz² is +0.01, with z along the axis of Vzz; Ir2's d orbitals hold 8.05 electrons, and dxy + dx²−y² − (dxz + dyz)/2 − dz² is +0.03, with z along the axis of Vzz. These counts move charge from anions to cations, so they compare only between sites with like neighbours, and to about 0.03 electron. A positive imbalance makes Vzz more positive, but uneven p orbitals, which aren't counted, often outweigh it.", "The gradient at Ir1 and Ir2 is less sure than the known error says.", "At Ti and Ga, a coarser mesh of k-points may change the gradient by up to a quarter, or by 0.04 × 10²¹ V/m² where it is small."]}, "run_times": {"this_property": ["r²SCAN single point with electric field gradients (7 atoms, 4,000 k-points): 50 s on 4 vCPUs (Intel Xeon).", "r²SCAN single point with electric field gradients on a coarser k-mesh as a check (7 atoms, 2,048 k-points): 14 s on 4 vCPUs (AMD EPYC).", "r²SCAN single point (7 atoms, 864 k-points): 27 s on 4 vCPUs (Intel Xeon).", "Together these used 6.1 vCPU-minutes."]}}